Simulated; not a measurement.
{"material": "amorphous Sn₆₈In₂₁Al₁₁ oxide", "nominal_atomic_percent": {"Al": 3.87, "In": 7.39, "O": 64.79, "Sn": 23.94}, "how_its_cells_were_made": "The learned potential PET-MAD-S 1.6 cooled 6 melts of about 100 atoms (starting temperature 3400 to 3700 K) at 75 to 81 K/ps, with its pressure corrected to DFT's, to 45% of their starting temperature, and then to 300 K in a few ps. VASP, in r²SCAN+rVV10 without spin, then relaxed each glass's atoms and volume at 0 K. Springs kept the hot anions from pairing. So fast a quench leaves more disorder than a real glass has, and the composition may really crystallise or unmix.", "cell": "Number 5 of 6. One cell's values scatter about the glass's.", "atoms_in_the_cell": {"Al": 3, "In": 7, "O": 63, "Sn": 24}, "structure": {"method": "A learned potential's quench, last relaxed in r²SCAN+rVV10 by our DFT code.", "cubic_cell_side_angstrom": 10.631, "positions_angstrom": {"Al": [[1.25, 4.5, 9.1], [5.66, 10.39, 10.0], [3.97, 0.87, 7.11]], "In": [[7.05, 0.88, 5.24], [6.02, 7.06, 0.2], [7.44, 9.22, 2.77], [4.83, 0.99, 2.32], [1.85, 9.18, 6.9], [8.13, 2.39, 2.48], [5.92, 6.54, 4.63]], "O": [[2.16, 0.47, 7.63], [2.26, 4.52, 4.85], [1.46, 5.49, 7.53], [5.5, 1.88, 6.7], [7.72, 5.57, 4.26], [4.86, 4.89, 4.04], [9.87, 0.54, 8.48], [7.96, 3.0, 9.79], [3.99, 3.14, 0.59], [8.78, 7.65, 6.71], [9.89, 6.19, 9.06], [2.37, 9.77, 4.86], [9.39, 1.62, 1.0], [0.36, 4.21, 0.23], [1.03, 7.3, 5.58], [3.13, 7.65, 7.53], [5.21, 0.48, 4.29], [6.6, 2.92, 4.51], [10.57, 5.38, 3.07], [9.26, 3.12, 4.0], [0.17, 0.02, 3.47], [0.61, 2.19, 5.81], [6.34, 8.6, 4.71], [7.14, 5.53, 9.74], [1.79, 8.64, 10.4], [10.37, 3.59, 8.49], [5.49, 3.4, 8.99], [7.91, 0.46, 3.41], [2.47, 0.3, 2.33], [8.32, 2.08, 6.53], [10.62, 9.79, 5.88], [3.92, 2.62, 3.29], [8.3, 4.51, 1.37], [6.96, 10.06, 0.76], [7.25, 4.32, 7.19], [4.46, 0.79, 8.83], [7.02, 0.7, 9.23], [10.14, 9.81, 0.73], [8.69, 8.97, 9.33], [9.9, 4.86, 5.88], [4.64, 6.08, 9.38], [1.38, 1.19, 10.49], [7.16, 7.33, 1.94], [1.13, 2.46, 3.07], [0.37, 8.33, 8.16], [7.48, 10.1, 6.8], [4.12, 7.89, 0.47], [9.2, 8.03, 3.47], [6.04, 6.81, 6.8], [4.29, 4.7, 6.62], [4.54, 9.81, 6.61], [9.98, 6.82, 0.94], [3.25, 1.75, 5.68], [5.73, 8.78, 9.16], [5.53, 5.21, 1.34], [4.58, 9.18, 2.64], [6.35, 2.27, 1.48], [2.73, 5.73, 2.22], [1.9, 5.89, 10.1], [4.27, 0.16, 0.49], [2.25, 3.0, 8.71], [1.46, 8.06, 2.51], [3.91, 7.32, 4.92]], "Sn": [[8.72, 6.18, 2.6], [6.27, 3.79, 0.19], [8.13, 3.92, 5.45], [0.55, 0.87, 1.63], [9.33, 9.47, 7.39], [5.71, 5.23, 8.02], [7.02, 2.35, 8.05], [6.15, 8.71, 7.21], [2.76, 6.05, 6.03], [1.71, 1.06, 4.46], [0.44, 3.89, 4.44], [10.4, 8.17, 10.13], [10.32, 6.45, 7.06], [8.63, 0.17, 10.37], [4.62, 3.18, 5.16], [2.91, 9.09, 1.54], [4.38, 9.28, 4.6], [0.36, 8.7, 4.09], [4.02, 4.33, 2.29], [9.15, 4.58, 10.05], [1.02, 5.75, 1.38], [0.64, 1.89, 7.85], [3.21, 1.76, 10.05], [3.1, 7.32, 9.48]]}}, "density": {"method": "The volume that VASP's r²SCAN+rVV10 gave after the learned potential's quench.", "known_error": "It was 4% from the measured density (root mean square) in 45 oxide glasses and dense films.", "g_per_cm3": 6.55}, "thermal_conductivity": {"method": "Calculated by the harmonic theory of Allen and Feldman, in r²SCAN+rVV10 without spin, by our plane-wave PAW DFT code. That relaxed the cell's atoms again at its volume, to 0.003 eV/Å, and found its force constants by perturbation theory, at 500 eV and Γ. They were interpolated to 4×4×4 wavevectors, with the long-ranged forces of the Born charges. A mode's diffusivity sums its couplings to the others by the heat flux, and we gave that sum's delta function a Gaussian's standard deviation of 1.2 meV, which is four spacings of the lower half of the modes. The modes have Bose–Einstein statistics, and the structure is frozen at every temperature. Anharmonicity, the long free paths of sound waves, any electrons' heat and a film's interfaces are left out.", "known_error": "It usually reads low, and it failed its check on films. For about 55 bulk oxide glasses at room temperature, it gave a median 0.8 of the measured value, and 0.65 to 1.1 for eight in ten. About a quarter of those were measured as diffusivities, which we multiplied by our own heat capacities. For 19 oxide and nitride films the median was 0.8 too, but that range was 0.5 to 1.6, and it predicted the changes between one laboratory's films no better than assuming none. In–Zn and In–Ga–Zn oxides read 0.45 to 0.75, and no oxide of Hf or Zr could be checked. Other temperatures are nearly unchecked, and the cold values can be much lower still, as Si₃N₄'s was at 100 K.", "at_300_k_w_per_m_k": 0.769, "along_x_y_and_z_at_300_k_w_per_m_k": [0.734, 0.763, 0.811], "by_temperature_w_per_m_k": {"100 K": 0.406, "150 K": 0.547, "200 K": 0.648, "250 K": 0.719, "300 K": 0.769, "400 K": 0.832, "500 K": 0.866, "600 K": 0.886}}, "dielectric_response": {"method": "Perturbation theory in r²SCAN+rVV10 by our DFT code, on a shifted 2×2×2 mesh, with the ions' part from the harmonic modes at Γ. One soft mode can dominate that part in a cell.", "known_error": "These weren't themselves checked against measurements. In 356 oxide cells both constants were a median 2% above those of a method in VASP, whose static constant erred by about 25% against measured oxides. That one was 1.6 to 1.8 times too high for five of nine films with much La or Zr, and only 0.4 to 0.6 of the four highest measured constants, those of Nb₂O₅, SrTa₂O₆, LaLuO₃ and a bismuth borate.", "electronic_dielectric_constant": 4.25, "static_dielectric_constant": 16.8, "mean_born_charges_e": {"Al": 3.02, "In": 3.36, "O": -2.08, "Sn": 4.11}}, "run_times": ["r²SCAN+rVV10 relaxation, perturbation theory with a field and Allen–Feldman sums in our DFT code (97 atoms): 564 s on 16 vCPUs (AMD EPYC)."]}